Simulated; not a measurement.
{"formula": "Ce3Pb2Sn5", "space_group": "Cmmm", "property": "electric field gradients and quadrupole couplings", "method": {"name": "r²SCAN", "program": "dft", "known_error": "In our tests on 74 crystals, none a known magnet or with a U, 83 quadrupole couplings lay typically 10% from the measured ones, but small ones can be far off, and in four salts with nearly degenerate d orbitals Fe's Mössbauer splittings were mostly 1.6 to 3 times too large."}, "notes": ["The gradients are for atoms at rest. Vzz is the tensor's principal value of largest size. A site's number counts its element's sites in the structure's order.", "Spin–orbit coupling is left out, which can move the gradients at and beside Ce, Pb and Sn. In our tests it moved some heavy elements' by next to nothing, and Bi's in Bi₂Se₃ by over half.", "We haven't compared a gradient at Pb with measurement, so the known error doesn't cover it.", "The gradients are those of the magnetic state, whose order, uneven filling of the orbitals or slight distortion can give a site a gradient or an asymmetry that the structure's symmetry forbids. Where it makes a site's atoms differ, the largest is given.", "The remaining notes are on the crystal's structure and ground state.", "r²SCAN leaves the 4f electron of trivalent Ce at the Fermi level, which can make an insulator a metal. A partly filled 4f shell has several states in r²SCAN, and a calculation can end in one that is up to 0.1 eV per atom above the lowest.", "r²SCAN can give a metal moments that are too large, or that the real one lacks, and can choose the wrong order."], "caution": "Some of these results are doubtful; see the notes after them.", "structure": {"cell": {"a": 4.539, "b": 26.238, "c": 4.762}, "sites": [["Ce", "2a", 0, 0, 0], ["Ce", "4i", 0, 0.1856, 0], ["Pb", "4j", 0, 0.0961, 0.5], ["Sn", "2c", 0.5, 0, 0.5], ["Sn", "4i", 0, 0.4068, 0], ["Sn", "4j", 0, 0.2878, 0.5]], "relaxed_in": "r²SCAN", "starting_structure": "a calculated one from the Open Quantum Materials Database"}, "values": {"sites": {"Ce1": {"Vzz_1e21_V_per_m2": null}, "Ce2": {"Vzz_1e21_V_per_m2": null}, "Pb": {"Vzz_1e21_V_per_m2": 38.1, "asymmetry": 0.33, "Vzz_axis": "along a"}, "Sn1": {"Vzz_1e21_V_per_m2": 19.8, "asymmetry": 0.05}, "Sn2": {"Vzz_1e21_V_per_m2": 20.4, "asymmetry": 0.45}, "Sn3": {"Vzz_1e21_V_per_m2": -19.4, "asymmetry": 0.71}}}, "ground_state": {"method": "r²SCAN", "program": "dft", "energy_above_hull_meV_per_atom": 6, "magnetic_order": "ferromagnetic", "kind_of_order_is_decided_in_this_method": false}, "notes_on_the_results": {"notes": ["In 10²¹ V/m², Vzz comes out as −3.32 (asymmetry 0.45) at Ce1 and −3.61 (asymmetry 0.54) at Ce2. That isn't given as a value, since the f shell may be partly filled, and this calculation can't be relied on for which of its orbitals are filled.", "By Löwdin's projections, Pb's p orbital along the axis of Vzz holds 0.69 electrons, and the two across it 0.87 each on average. These counts move charge from anions to cations, so they compare only between sites with like neighbours, and to about 0.03 electron. In our tests an imbalance of under 0.2 electron followed the gradient poorly.", "At Sn1, Sn2 and Sn3, a coarser mesh of k-points may change the gradient by up to a quarter, or by 0.04 × 10²¹ V/m² where it is small.", "The remaining notes are on the crystal's structure and ground state.", "The magnetic order is undecided, since the lowest states are too close to rank with confidence."]}, "run_times": {"this_property": ["r²SCAN single point with electric field gradients, 2 runs (10 atoms, spin-polarised): 2.7 min (1,440 k-points) and 3.7 min (720 k-points) on 16 vCPUs.", "r²SCAN single point (10 atoms, 480 k-points, spin-polarised): 2.8 min on 16 vCPUs (Intel Xeon).", "Together these used 2.5 vCPU-hours."]}}